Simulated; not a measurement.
{"formula": "HgCd3Te4", "space_group": "P-4m2", "property": "point defect", "of": {"defect": "Te on Cd's site", "site": ["Cd", "2f", 0.5, 0.5, 0.2501]}, "method": {"name": "HSE06 supercell at one k-point, with the atoms held where r²SCAN+rVV10 left them after a search in PBEsol, and corrected for its size", "program": "VASP 6.6.1, with our DFT code for the band gap and the permittivities, and pydefect 0.10.1 for the correction", "known_error": "This sort of defect wasn't checked systematically, but donors' levels deeper than 0.1 eV were 0.3 eV from measured ones on average, and anion vacancies' 0.5 eV."}, "notes": ["Charges from +4 to −2 were calculated, in a supercell of 48 atoms whose images lie 10.3 Å apart. There, at one mean-value k-point, away from Γ, VASP relaxed 28 defect structures with PBEsol, and then, with r²SCAN+rVV10, the best at each charge that the defect held. A relaxation stops, often at its first step in the second functional, once it is predicted to gain under 4 meV more in the first or 8 meV in the second, and that gain is counted. One that runs out of steps may have up to 50 meV left. The size correction (after Kumagai and Oba) uses a static permittivity of 12.3 to 13.4 by axis. Of two sites it is on the one that is lowest at a charge of +4, by 0.07 eV in PBEsol. Its other charges were started only there, and on another site its levels may differ.", "The remaining notes are on the crystal's structure and ground state.", "The ground state's two gaps alone don't show whether spin–orbit coupling has inverted the bands.", "Without spin–orbit coupling, a narrow gap in r²SCAN+rVV10 of a compound of Sb, Te, Hg or Tl can be too wide as well as too narrow.", "With spin–orbit coupling a gap in r²SCAN+rVV10 is usually too narrow, unless the bands are inverted, so it needn't be nearer the real one than the gap without."], "caution": "Some of these results are doubtful; see the notes after them.", "structure": {"cell": {"a": 4.611, "c": 13.03}, "sites": [["Hg", "1a", 0, 0, 0], ["Cd", "1d", 0, 0, 0.5], ["Cd", "2f", 0.5, 0.5, 0.2501], ["Te", "2g", 0, 0.5, 0.1256], ["Te", "2g", 0, 0.5, 0.625]], "relaxed_in": "r²SCAN+rVV10", "starting_structure": "a calculated one from the Alexandria database"}, "values": {"host_band_gap_eV": 1.11, "stable_charges": [2, 1, 0, -2], "transition_levels": [{"charges": "+2/+1", "above_valence_band_eV": 0.26, "below_conduction_band_eV": 0.86}, {"charges": "+1/0", "above_valence_band_eV": 0.32, "below_conduction_band_eV": 0.79}, {"charges": "0/-2", "above_valence_band_eV": 1.1, "below_conduction_band_eV": 0.01}]}, "ground_state": {"method": "r²SCAN+rVV10", "program": "our DFT code", "energy_above_hull_meV_per_atom": 3, "magnetic_order": "none"}, "notes_on_the_results": {"notes": ["VASP then ran HSE06 on five of the defect's structures and on the perfect cell, with the atoms held. Those are the states that were stable in r²SCAN or might become so, and the hybrid hasn't tested any other charge. The valence-band top is the perfect cell's highest level, moved by r²SCAN's step from its k-point to the true top, and the gap of 1.1 eV is HSE06's by our DFT code. These values leave out spin–orbit coupling, which narrows the ground state's gap by 0.25 eV.", "As the Fermi level rises through the gap, the defect's charge goes from +2 to +1, then 0, then −2. (+2/+1) lies 0.26 eV above the valence-band top and 0.86 eV below the conduction-band bottom. (+1/0) lies 0.32 eV above the valence-band top and 0.79 eV below the conduction-band bottom. (0/−2) lies 1.10 eV above the valence-band top and 0.01 eV below the conduction-band bottom. It takes more than one electron at once (negative U), and there the charge −1 lies 0.13 eV higher.", "Counting from the valence-band top, the study from r²SCAN+rVV10's energies, in the same gap, has (+2/+1) at 0.20 eV; (+1/0) at 0.33 eV; (0/−2) at 0.97 eV.", "At a charge of +2, it has 4 Te at 2.87 to 3.04 Å, where Cd had 4 Te at 2.82 Å. At a charge of +1, with one unpaired electron and 85% of the atoms' spin on two Te, it has 4 Te at 2.86 to 3.35 Å, where Cd had 4 Te at 2.82 Å, and lies 0.7 Å off the site. At a charge of 0, it has 3 Te at 2.87 to 2.97 Å, where Cd had 4 Te at 2.82 Å (of which 1 Te is now 3.65 Å away), and lies 1.1 Å off the site. At a charge of −2, it has 2 Cd at 2.92 Å and 2 Te at 2.94 to 3.09 Å, where Cd had 4 Te at 2.82 Å (of which 2 Te are now 3.76 Å away), and lies 1.9 Å off the site, and one Te atom has moved 1.5 Å away from the defect's site.", "That near the valence-band top, and at so high a charge, (+2/+1) may not lie in the gap at all, given the error of the correction for the cell's size. That near the conduction-band bottom, and at so high a charge, (0/−2) may not lie in the gap at all, given the error of the correction for the cell's size.", "Places off the site weren't searched at a charge of +4, and so small an ion may lie lower at one. Only the nearest neighbours are listed, so longer bonds may be left out.", "The charge +1 is stable by only 0.03 eV, which is within this method's error, so it may not be stable at all."]}, "run_times": {"this_property": ["Our DFT code, r²SCAN single point, 2 runs (8 atoms): 8 s (32 k-points) and 12 s (128 k-points) on 4 vCPUs (AMD EPYC).", "Our DFT code, r²SCAN single point with band energies, 3 runs (8 atoms): from 11 s (100 k-points, bands at 3 k-points) to 29 s (100 k-points, bands at 63 k-points) on 4 vCPUs (AMD EPYC), summing to 52 s.", "Our DFT code, HSE06 single point (8 atoms, 50 k-points): 45 s on 16 vCPUs (AMD EPYC).", "Our DFT code, r²SCAN DFPT Γ-point phonons, permittivity and Born charges with their ground state (8 atoms, 128 k-points, further k-points of its own for the field's response): 83 s on 16 vCPUs (AMD EPYC).", "pydefect, finite-size charge corrections, 30 runs: 2 to 3 s each on 4 vCPUs, summing to 63 s.", "Its runs, timed or not, include those on the perfect crystal, and the semilocal search for the defect's structures."]}}